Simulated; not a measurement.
{"formula": "La5Rh2Au5", "space_group": "C2/m", "property": "Bader charges", "method": {"name": "r²SCAN, with Bader's analysis of the density", "program": "our DFT code", "known_error": "In our tests on over 100 crystals, our DFT code's and VASP's mean charges of an element differed by 0.01 e in the median, and by about 0.3 e at most, in perchlorates, where our DFT code's match a calculation with all the electrons."}, "notes": ["Sites are numbered by element in the order of the structure's list, and are given only where an element's atoms differ by 0.05 e or more.", "A Bader charge is not an oxidation state: in a salt it's usually smaller, and in an alloy it also counts how the atoms share the space.", "Our own script averages the atoms' charges, and gives any maximum of the density on a bond between two like atoms of a non-metal or metalloid to those atoms.", "Electrons between the atoms, as in an electride, count as an atom's unless the density has a maximum there.", "The values leave out spin–orbit coupling."], "values": {"mean_charges_e": {"La": 1.53, "Rh": -0.91, "Au": -1.17}, "charges_of_unlike_sites_e": {"La1": 1.5, "La2": 1.51, "La3": 1.56, "Au1": -1.1, "Au2": -1.06, "Au3": -1.31}, "mean_basin_volumes_Å3": {"La": 22.3, "Rh": 22.3, "Au": 29.6}}, "structure": {"cell": {"a": 17.196, "b": 4.063, "c": 11.953, "beta": 133.25}, "sites": [["La", "2a", 0, 0, 0], ["La", "4i", 0.1083, 0, 0.4058], ["La", "4i", 0.1901, 0, 0.8079], ["Rh", "4i", 0.3817, 0, 0.7524], ["Au", "2d", 0, 0.5, 0.5], ["Au", "4i", 0.2553, 0, 0.32], ["Au", "4i", 0.4152, 0, 0.1319]], "relaxed_in": "r²SCAN", "starting_structure": "a calculated one from the Alexandria database"}, "ground_state": {"method": "r²SCAN", "program": "our DFT code", "energy_above_hull_meV_per_atom": 23, "magnetic_order": "none"}, "run_times": {"this_property": ["Our DFT code, r²SCAN single point with Bader charges (12 atoms, 288 k-points): 22 s on 16 vCPUs (AMD EPYC)."]}}